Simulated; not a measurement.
{"formula": "CoAsTe", "space_group": "P2_13", "property": "Bader charges", "method": {"name": "r²SCAN, with Bader's analysis of the density", "program": "our DFT code", "known_error": "In our tests on over 100 crystals, our DFT code's and VASP's mean charges of an element differed by 0.01 e in the median, and by about 0.3 e at most, in perchlorates, where our DFT code's match a calculation with all the electrons."}, "notes": ["A Bader charge is not an oxidation state: in a salt it's usually smaller, and in an alloy it also counts how the atoms share the space.", "Our own script averages the atoms' charges, and gives any maximum of the density on a bond between two like atoms of a non-metal or metalloid to those atoms.", "The values leave out spin–orbit coupling."], "caution": "The crystal's structure or ground state is in some doubt; see the notes after the results.", "values": {"mean_charges_e": {"Co": 0.17, "As": -0.19, "Te": 0.02}, "mean_basin_volumes_Å3": {"Co": 11.9, "As": 18.9, "Te": 22.9}}, "structure": {"cell": {"a": 5.989}, "sites": [["Co", "4a", 0.2605, 0.2605, 0.2605], ["As", "4a", 0.8757, 0.8757, 0.8757], ["Te", "4a", 0.6237, 0.6237, 0.6237]], "relaxed_in": "r²SCAN", "starting_structure": "a calculated one from the Alexandria database"}, "ground_state": {"method": "r²SCAN", "program": "our DFT code", "energy_above_hull_meV_per_atom": 33, "magnetic_order": "none"}, "notes_on_the_results": {"notes": ["The remaining notes are on the crystal's structure and ground state.", "Another structure of this formula, one built by analogy with a form of CoAsSe, in space group Pbca, lies 33 meV per atom below the crystal.", "Without spin–orbit coupling, a narrow gap in r²SCAN of a compound of Sb, Te, Hg or Tl can be too wide as well as too narrow."]}, "run_times": {"this_property": ["Our DFT code, r²SCAN single point with Bader charges (12 atoms, 250 k-points): 52 s on 4 vCPUs (Intel Xeon)."]}}